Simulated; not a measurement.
{"formula": "Mg3ZnO4", "space_group": "Pm-3m", "property": "point defect", "of": {"defect": "F on O's site", "site": ["O", "3d", 0.5, 0, 0]}, "method": {"name": "r²SCAN supercell at one k-point, searched from several starting structures in PBEsol, corrected for its size, and set against HSE06's band edges", "program": "VASP 6.6.1, with our DFT code for the band edges and the permittivity, and pydefect 0.10.1 for the correction", "known_error": "Twenty donors' levels were 0.15 eV from measured ones on average, but the seven deeper than 0.1 eV were 0.4 off and the worst 1.4; formation energies were 0.5 eV off for Schottky and Frenkel pairs, nearly all in halides, and a like calculation of neutral oxygen vacancies was 0.8 eV off."}, "notes": ["The remaining notes are on the crystal's structure and ground state.", "The gap in r²SCAN is typically 20 to 30% too narrow, by our tests."], "caution": "Some of these results are doubtful; see the notes after them.", "values": {"host_band_gap_eV": 4.2, "stable_charges": [1, 0], "transition_levels": [{"charges": "+1/0", "above_valence_band_eV": 4.17, "below_conduction_band_eV": 0.03, "kind": "shallow donor"}], "formation_energy_with_fermi_level_at_valence_band_top_eV": {"+1": -1.64, "0": 2.54}, "formation_energy_with_fermi_level_in_mid_gap_eV": 0.46, "growth_for_these_energies": {"favours_the_defect": "most", "chemical_potentials_from_elements_at_0_K_eV": {"F": -4.42, "O": -3.27}, "in_equilibrium_with": ["the phases into which the crystal would decompose, in its place", "elemental Zn", "solid MgO from the Materials Project", "solid ZnO from the Materials Project", "solid MgF₂ from the Materials Project"]}}, "structure": {"cell": {"a": 4.223}, "sites": [["Mg", "3c", 0, 0.5, 0.5], ["Zn", "1a", 0, 0, 0], ["O", "1b", 0.5, 0.5, 0.5], ["O", "3d", 0.5, 0, 0]], "relaxed_in": "r²SCAN", "starting_structure": "a calculated one from the Materials Project"}, "ground_state": {"method": "r²SCAN", "program": "our DFT code", "energy_above_hull_meV_per_atom": 22, "magnetic_order": "none"}, "notes_on_the_results": {"notes": ["Charges from +1 to −1 were calculated, in a supercell of 96 atoms whose images lie 10.3 Å apart. There, at one mean-value k-point, away from Γ, VASP relaxed eleven defect structures with PBEsol, and then, with r²SCAN, the best at each charge that the defect held. A relaxation stops, often at its first step in the second functional, once it is predicted to gain under 4 meV more in the first or 8 meV in the second, and that gain is counted. One that runs out of steps may have up to 50 meV left. The size correction (after Kumagai and Oba) uses a static permittivity of 12.3. Of two sites it is on the one that is lowest at a charge of +1, by 0.15 eV in PBEsol. Its other charges were started only there, and on another site its levels may differ.", "Aligned by the mean electrostatic potential, HSE06's valence-band top lies 0.97 eV below r²SCAN's, and its conduction-band bottom 0.21 eV above r²SCAN's, whose gap is 3.02 eV with the supercell's settings. Unless it is said below, a deep level stays put while those edges move, so its depth changes by that edge's shift.", "The level (+1/0) is shallow: no deeper state of its electron was found by a search that began in PBEsol, and a hydrogen-like model with a calculated band mass of 0.3 free-electron masses binds it by roughly 0.027 eV.", "At a charge of +1, it has 4 Mg at 2.20 Å and 2 Zn at 2.26 Å, where O had 4 Mg at 2.11 Å and 2 Zn at 2.11 Å.", "These energies put the crystal 22 meV per atom above its competing phases of other formulas, which is within the functional's error, so it is taken as level with them, which narrows the chemical potentials' range or fixes them.", "At a charge of −1 the extra electrons spread widely from each of the search's usual starting structures that settled in PBEsol, whose conduction band lies too low. So three distorted starting structures were relaxed again at a k-point where that band lies 1.09 eV higher. The lowest structure that kept those electrons localised was relaxed in r²SCAN at the usual k-point, but gave no such state there. A DX centre isn't ruled out.", "These numbers aren't settled, and are only for information. With the Fermi level at the valence-band top, the formation energy came out at 8.62 eV at a charge of −1.", "F₂ and O₂ are taken as no richer than at 1000 K and 1 bar, and all else is at 0 K. With the Fermi level less than 1.64 eV above the valence-band top its energy is below zero, so it would form until it had pushed the Fermi level back.", "Only the nearest neighbours are listed, so longer bonds may be left out. HSE06 often makes so wide a gap too narrow, by a few tenths of an eV or, in the widest, by over 2 eV, so levels may lie further from one edge or both than is given, and one just inside the true gap may be missed. The edges' error also passes into the formation energies of charged states, and of those with a shallow or localised carrier."]}, "run_times": {"this_property": ["Our DFT code, r²SCAN single point (8 atoms, 128 k-points): 4 s on 4 vCPUs (AMD EPYC).", "Our DFT code, HSE06 single point with band energies (8 atoms, 5×5×5 k-mesh, bands at 1 k-point): 11 s on 16 vCPUs (AMD EPYC).", "Our DFT code, r²SCAN single point with band energies (8 atoms, 256 k-points, bands at 4 k-points): 3 s on 4 vCPUs (Intel Xeon 6975P-C).", "Our DFT code, r²SCAN DFPT Γ-point phonons, permittivity and Born charges with their ground state (8 atoms, 128 k-points, further k-points of its own for the field's response): 25 s on 4 vCPUs (Intel Xeon 6975P-C).", "pydefect, finite-size charge corrections, 11 runs: 2 to 4 s each on 4 vCPUs, summing to 31 s.", "Its runs, timed or not, include those on the perfect crystal, and any on an element, but not those behind its hull of competing phases."]}}